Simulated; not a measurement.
{"formula": "Sr6Pd5O15", "space_group": "C2", "property": "point defect", "of": {"defect": "O vacancy", "site": ["O", "4c", 0.1395, 0.8477, 0.8505]}, "method": {"name": "r²SCAN supercell at one k-point, searched from several starting structures in PBEsol, corrected for its size, and set against HSE06's band edges", "program": "VASP 6.6.1, with our DFT code for the band edges and the permittivity, our DFT code for the search for higher spins, and pydefect 0.10.1 for the correction", "known_error": "Seven anion vacancies' levels were 0.6 eV from measured ones on average; formation energies were 0.5 eV off for Schottky and Frenkel pairs, nearly all in halides, and a like calculation of neutral oxygen vacancies was 0.8 eV off."}, "notes": ["The remaining notes are on the crystal's structure and ground state.", "In our tests on compounds of Rh, Ir, Pd, Pt or Au with oxygen or a halogen, the gap in r²SCAN was typically 30 to 50% narrower than HSE06's, which may itself be too wide."], "caution": "Some of these results are doubtful; see the notes after them.", "structure": {"cell": {"a": 10.645, "b": 9.627, "c": 7.097, "beta": 98.26}, "sites": [["Sr", "2a", 0, 0, 0], ["Sr", "2b", 0, 0.8209, 0.5], ["Sr", "4c", 0.1719, 0.3314, 0.8392], ["Sr", "4c", 0.1874, 0.4801, 0.3458], ["Pd", "2a", 0, 0.5992, 0], ["Pd", "4c", 0.0963, 0.1616, 0.403], ["Pd", "4c", 0.2065, 0.6687, 0.7898], ["O", "2b", 0, 0.3206, 0.5], ["O", "4c", 0.0328, 0.5903, 0.7254], ["O", "4c", 0.0791, 0.0869, 0.6609], ["O", "4c", 0.1119, 0.2435, 0.1483], ["O", "4c", 0.1395, 0.8477, 0.8505], ["O", "4c", 0.1875, 0.9988, 0.3027], ["O", "4c", 0.1918, 0.5991, 0.0462], ["O", "4c", 0.2275, 0.7345, 0.5205]], "relaxed_in": "r²SCAN", "starting_structure": "a guess, made by putting other elements into another crystal's structure, and relaxing or resizing it with learned potentials"}, "values": {"host_band_gap_eV": 2.55, "stable_charges": null, "transition_levels": [{"charges": "+2/+1", "above_valence_band_eV": null, "below_conduction_band_eV": null}, {"charges": "+1/0", "above_valence_band_eV": null, "below_conduction_band_eV": null}, {"charges": "0/-1", "above_valence_band_eV": 1.72, "below_conduction_band_eV": 0.83}, {"charges": "-1/-2", "above_valence_band_eV": null, "below_conduction_band_eV": null}], "formation_energy_with_fermi_level_at_valence_band_top_eV": {"+2": null, "+1": null, "0": 0.54, "-1": 2.26, "-2": null}, "formation_energy_with_fermi_level_in_mid_gap_eV": 0.54, "growth_for_these_energies": {"chemical_potentials_from_elements_at_0_K_eV": {"O": -0.38}, "in_equilibrium_with": ["the phases into which the crystal would decompose, in its place", "solid Sr₂Pd₃O₈ from Alexandria", "solid Sr₇Pd₄O₁₅ (structure by analogy)", "solid Sr₃Pd₂O₆ (structure by analogy)"]}, "unpaired_electrons": {"+2": null, "+1": 1, "0": 0, "-1": 1, "-2": 2}}, "ground_state": {"method": "r²SCAN", "program": "our DFT code", "energy_above_hull_meV_per_atom": 10, "magnetic_order": "none"}, "notes_on_the_results": {"notes": ["Charges from +2 to −4 were calculated, in a supercell of 52 atoms whose images lie 9.5 Å apart. There, at one mean-value k-point, away from Γ, VASP relaxed 15 defect structures with PBEsol, and then, with r²SCAN, the best at each charge that the defect held. A relaxation stops, often at its first step in the second functional, once it is predicted to gain under 4 meV more in the first or 8 meV in the second, and that gain is counted. One that runs out of steps may have up to 50 meV left. The size correction (after Kumagai and Oba) uses a static permittivity of 15 to 20 by axis. Of three sites it is on the one that is lowest at a charge of 0, by 0.84 and 0.97 eV in PBEsol. Its other charges were started only there, and on another site its levels may differ. Of the eight sites that O has, only three were calculated.", "Aligned by the mean electrostatic potential, HSE06's valence-band top lies 0.95 eV below r²SCAN's, and its conduction-band bottom 0.39 eV above r²SCAN's, whose gap is 1.21 eV with the supercell's settings. Unless it is said below, a deep level stays put while those edges move, so its depth changes by that edge's shift.", "At a charge of 0, its nearest Pd (at first 1.94 Å away) moves about 0.25 Å inwards. At a charge of −1, with one unpaired electron and 55% of the atoms' spin on one Pd, its nearest Pd (at first 1.94 Å away) moves about 0.35 Å inwards. At a charge of +1, with one unpaired electron and 74% of the atoms' spin on two Pd and one O, its nearest Pd (at first 1.94 Å away) moves about 0.3 Å inwards. At a charge of +2, its nearest Pd (at first 1.94 Å away) moves about 0.15 Å inwards. At a charge of −2, with two unpaired electrons and 55% of the atoms' spin on two Pd, its nearest Pd (at first 1.94 Å away) moves about 0.25 Å inwards.", "By these energies the crystal can't form from O₂ at 1000 K and 1 bar (−1.10 eV for O), so, of the growths that its competing phases allow, the one that needs the least of that gas is taken, whether or not it is the best. These energies put the crystal 10 meV per atom above its competing phases of other formulas, which is within the functional's error, so it is taken as level with them, which narrows the chemical potentials' range or fixes them.", "Where a closed shell's last filled and first empty orbitals lay close in energy and were at least partly localised, our DFT code relaxed it in r²SCAN both without spin and as a triplet. For the charge of +2, where they lay 0.06 eV apart, the triplet lies 0.57 eV higher than the closed shell once the spread carriers have moved with the band edges (0.38 eV lower before). So the spin at +2 is unsure in r²SCAN. For the charge of −2, where they lay 0.16 eV apart, the triplet was then relaxed in VASP too, and there it lies 1.29 eV lower than the closed shell once the spread carriers have moved with the band edges (0.51 eV lower before), and so takes its place. For the charge of −4, where they lay 0.94 eV apart, the triplet lies 0.17 eV higher than the closed shell. No state with opposed spins and no net moment was sought.", "For the charge of +2 the higher spin is passed over only for how its spread carriers are counted. With the true, wider gap the defect might hold them otherwise than in r²SCAN, and that spin might then be the lower. So the energy at a charge of +2 turns on that, and isn't settled. That leaves the list of stable charges and the level (+2/+1) unsettled.", "The following capture's numbers are only for information, and aren't settled, since the energy of one of its two charges isn't. At a charge of +1 the defect can capture an electron from the conduction-band bottom, which frees 1.58 eV. The atoms then move, by 4.6 amu^½ Å in mass-weighted distance, and give 0.45 eV to phonons, so the emission peaks at 1.14 eV. Of that relaxation, 0.26 eV is the correction for the cell's size, mostly for the ions' polarisation beyond it. The motion and its forces are only those within the cell. By the forces that set off that motion, the phonons' mean energy is 56 meV. That makes the band 0.37 eV wide at half its height in the cold, and 0.42 eV at 300 K. The classical barrier to capture and the Huang–Rhys factor are too sensitive to the small forces that were left on the initial structure to be given. Any error in HSE06's gap passes into these energies. Stiff modes rule the phonons' mean energy, and far softer ones the atoms' motion, so a Huang–Rhys factor made from that energy couldn't be trusted. The electron is taken from its band's edge, though by this method it first traps itself in this crystal, by perhaps 0.74 eV, which would lower the zero-phonon line by as much. In our tests in GaN, this method's emission peaks were 0.15 to 0.9 eV too low.", "This method gives each carrier all of its band edge's move from r²SCAN to HSE06, or none of it, though a carrier may really take a part. Carriers that several atoms near the defect share are given none, which may leave the calculated state too low at a charge of +2 and +1. So the energy at a charge of +2 or +1 turns on that, and isn't settled. That leaves the list of stable charges and the levels (+2/+1) and (+1/0) unsettled.", "At a charge of −4, but for the move of the conduction-band bottom to HSE06's, electrons are bound hardly more deeply than in the perfect crystal, if at all, and may lie on the host. So that charge isn't counted. Whether a charge more negative than −2 is stable isn't known, since that turns on an energy that this method can't give.", "These numbers aren't settled, and are only for information. The charges that came out stable are +2, +1, 0, −1, −2 and −4.", "With the Fermi level near enough to the conduction-band bottom its energy may be below zero, and if so it would form until it had pushed the Fermi level back.", "By this method, the last hole at a charge of +2 is bound hardly more deeply, if at all, than one that traps itself in the perfect crystal, which gains 0.47 eV with its self-interaction avoided. So it may belong or pass to the host, and that charge may not be stable. By this method, the last electron at a charge of −1 and −2 is bound hardly more deeply, if at all, than one that traps itself in the perfect crystal, which gains perhaps 0.74 eV with its self-interaction avoided. So it may belong or pass to the host, and those charges may not be stable. The charge −1 is stable by only 0.05 eV, which is within this method's error, so it may not be stable at all. Each charge's spin was chosen at a k-point that splits degenerate levels, and in PBEsol unless another came close there or a triplet was run as above, so a higher one may be the true one. In such a compound of Pd, HSE06's gap may be too wide as well as too narrow, and the levels' depths err with it. The edges' error also passes into the formation energies of charged states, and of those with a shallow or localised carrier.", "At one or more charges, the potentials at the distant atoms, on which the correction for the supercell's size is aligned, disagree among themselves. So that correction is unusually uncertain there, and the values that it's likeliest to spoil aren't given."]}, "run_times": {"this_property": ["Our DFT code, r²SCAN single point (26 atoms, 30 k-points): 36 s on 4 vCPUs (Intel Xeon).", "Our DFT code, HSE06 single point with band energies (26 atoms, 50 k-points, bands at 1 k-point): 5.1 min on 16 vCPUs (Intel Xeon).", "Our DFT code, r²SCAN single point with band energies (26 atoms, 54 k-points, bands at 4 k-points): 18 s on 16 vCPUs (Intel Xeon).", "Our DFT code, r²SCAN DFPT Γ-point phonons, permittivity and Born charges with their ground state (26 atoms, 75 k-points, further k-points of its own for the field's response): 4.2 min on 16 vCPUs (Intel Xeon).", "pydefect, finite-size charge corrections, 23 runs: 2 to 4 s each on 4 vCPUs (AMD EPYC), summing to 61 s.", "Our DFT code, r²SCAN relaxation of a supercell's atoms, to compare its spins, 6 runs (51 atoms, 1 k-point): from 32 s (2 steps) to 7.5 min (spin-polarised, 17 steps) on 4 vCPUs (Intel Xeon), summing to 18 min.", "Its runs, timed or not, include those on the perfect crystal, and any on an element, but not those behind its hull of competing phases."]}}